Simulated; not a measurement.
{"material": "amorphous Al₄₅Y₃₀Si₂₅ oxide", "nominal_atomic_percent": {"Al": 17.14, "O": 61.9, "Si": 9.52, "Y": 11.43}, "how_its_cells_were_made": "The learned potential PET-MAD-S 1.6 cooled 6 melts of about 99 atoms (starting temperature 3700 to 4100 K) at 81 to 91 K/ps, with its pressure corrected to DFT's, to 45% of their starting temperature, and then to 300 K in a few ps. VASP, in r²SCAN+rVV10 without spin, then relaxed each glass's atoms and volume at 0 K. Springs kept the hot anions from pairing. So fast a quench leaves more disorder than a real glass has, and the composition may really crystallise or unmix.", "cells": 6, "density": {"method": "The volume that VASP's r²SCAN+rVV10 gave after the learned potential's quench.", "known_error": "It was 4% from the measured density (root mean square) in 45 oxide glasses and dense films.", "g_per_cm3": 3.63}, "thermal_conductivity": {"method": "Calculated by the harmonic theory of Allen and Feldman, in r²SCAN+rVV10 without spin, by our plane-wave PAW DFT code. That relaxed each cell's atoms again at its volume, to 0.003 eV/Å, and found its force constants by perturbation theory, at 500 eV and Γ. They were interpolated to 4×4×4 wavevectors, with the long-ranged forces of the Born charges. A mode's diffusivity sums its couplings to the others by the heat flux, and we gave that sum's delta function a Gaussian's standard deviation of 1.3 to 1.4 meV, which is four spacings of the lower half of the modes. The modes have Bose–Einstein statistics, and the structure is frozen at every temperature. Anharmonicity, the long free paths of sound waves, any electrons' heat and a film's interfaces are left out.", "known_error": "It usually reads low, and it failed its check on films. For about 55 bulk oxide glasses at room temperature, it gave a median 0.8 of the measured value, and 0.65 to 1.1 for eight in ten. About a quarter of those were measured as diffusivities, which we multiplied by our own heat capacities. For 19 oxide and nitride films the median was 0.8 too, but that range was 0.5 to 1.6, and it predicted the changes between one laboratory's films no better than assuming none. In–Zn and In–Ga–Zn oxides read 0.45 to 0.75, and no oxide of Hf or Zr could be checked. Other temperatures are nearly unchecked, and the cold values can be much lower still, as Si₃N₄'s was at 100 K.", "numerical_tests": "In tests on three to fourteen oxide cells each, other k-points, a higher cutoff or HSE06 moved the value at 300 K by under 2%. Twice the atoms moved Al₂O₃'s by 2%, and SiO₂'s by −1 ± 8%. VASP's force constants, with our own sum, agreed within 3% in two cells.", "cautions": ["Some of these results are doubtful; see the notes after them."], "at_300_k_w_per_m_k": 0.906, "its_standard_error_over_the_cells": 0.02, "by_cell_at_300_k_w_per_m_k": {"1": 0.862, "2": 0.94, "3": 0.959, "4": 0.907, "5": 0.943, "6": 0.823}, "thermal_diffusivity_at_300_k_mm2_per_s": 0.409, "by_temperature_w_per_m_k": {"100 K": 0.432, "150 K": 0.615, "200 K": 0.745, "250 K": 0.838, "300 K": 0.906, "400 K": 0.993, "500 K": 1.04, "600 K": 1.08}, "notes_on_the_results": {"cautions": ["In cell 3, some interpolated modes away from Γ are imaginary, and are left out."]}}, "minimum_thermal_conductivity": {"method": "Cahill and Pohl's formula, for comparison, with the speeds of sound from Voigt's averages of VASP's r²SCAN+rVV10 elastic constants. For those a learned potential proposed how the ions follow a strain.", "known_error": "For about 75 oxides and nitrides, the value at 300 K was a median 1.0 times the measured one, and 0.7 to 1.6 for eight in ten. Such cells' Young's moduli average about a fifth under the measured ones, so the speeds are probably a tenth low.", "longitudinal_and_transverse_speeds_km_per_s": [6.24, 3.37], "at_300_k_w_per_m_k": 1.1, "at_high_temperature_w_per_m_k": 1.3}, "thermodynamics": {"method": "Our harmonic sums over the same r²SCAN+rVV10 modes of our DFT code, at constant volume.", "known_error": "They weren't checked against measurements. They leave out anharmonicity, expansion, the glass transition and the configurational entropy.", "heat_capacity_j_per_g_k": {"100 K": 0.22, "150 K": 0.35, "200 K": 0.458, "250 K": 0.543, "300 K": 0.611, "400 K": 0.706, "500 K": 0.765, "600 K": 0.803}, "vibrational_entropy_at_300_k_j_per_k_and_mole_of_atoms": 15.9, "zero_point_energy_mev_per_atom": 86.1}, "vibrations": {"method": "Our sums over the same harmonic r²SCAN+rVV10 modes and Allen–Feldman diffusivities of our DFT code, with the cells pooled. A participation ratio is 1 where all atoms share a mode's energy equally.", "known_error": "They weren't checked against measurements. In four cells of various glasses, VASP's wavenumbers agreed within about 5 cm⁻¹ (root mean square). So small a cell describes the lowest band poorly, and overstates a localised mode's participation ratio.", "columns": ["per cent of the modes", "their mean diffusivity in mm²/s", "per cent of the conductivity at 300 K", "their mean participation ratio at Γ", "per cent of the infrared intensity at Γ, by the Born charges of every cell"], "by_wavenumber_per_cm": {"0 to 100": [5.1, 0.83, 15.4, 0.24, 0.7], "100 to 200": [14.9, 0.529, 27.5, 0.34, 4.0], "200 to 300": [15.3, 0.422, 21.0, 0.46, 7.0], "300 to 400": [13.7, 0.374, 14.9, 0.46, 9.5], "400 to 500": [12.0, 0.311, 9.4, 0.41, 11.8], "500 to 600": [9.1, 0.274, 5.3, 0.34, 9.3], "600 to 700": [7.7, 0.233, 3.1, 0.28, 11.1], "700 to 800": [5.7, 0.161, 1.3, 0.18, 9.8], "800 to 900": [6.6, 0.139, 1.0, 0.13, 15.2], "900 to 1000": [5.8, 0.169, 0.8, 0.13, 12.4], "1000 to 1100": [3.4, 0.154, 0.3, 0.08, 7.2], "1100 to 1200": [0.7, 0.092, 0.0, 0.03, 1.8], "1200 to 1300": [0.1, 0.024, 0.0, 0.02, 0.1]}}, "dielectric_response": {"method": "Perturbation theory in r²SCAN+rVV10 by our DFT code, on a shifted 2×2×2 mesh, with the ions' part from the harmonic modes at Γ. One soft mode can dominate that part in a cell, so these are medians over every cell.", "known_error": "These weren't themselves checked against measurements. In 356 oxide cells both constants were a median 2% above those of a method in VASP, whose static constant erred by about 25% against measured oxides. That one was 1.6 to 1.8 times too high for five of nine films with much La or Zr, and only 0.4 to 0.6 of the four highest measured constants, those of Nb₂O₅, SrTa₂O₆, LaLuO₃ and a bismuth borate.", "electronic_dielectric_constant": 2.98, "static_dielectric_constant": 9.91, "mean_born_charges_e": {"Al": 2.74, "O": -1.92, "Si": 3.13, "Y": 3.64}}, "run_times": ["r²SCAN+rVV10 relaxation, perturbation theory with a field and Allen–Feldman sums in our DFT code, 6 runs (97 to 102 atoms): 297 to 448 s each on 16 vCPUs (AMD EPYC)."]}